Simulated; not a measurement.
{"formula": "Zn2P2S6", "space_group": "C2/m", "property": "point defect", "of": {"defect": "O on S's site", "site": ["S", "8j", 0.2474, 0.3345, 0.2474]}, "method": {"name": "r²SCAN+rVV10 supercell at one k-point, searched from several starting structures in PBEsol, corrected for its size, and set against HSE06's band edges", "program": "VASP 6.6.1, with our DFT code for the band edges and the permittivity, and pydefect 0.10.1 for the correction"}, "notes": ["Charges from +2 to −2 were calculated, in a supercell of 50 atoms whose images lie 10.2 Å apart. There, at one mean-value k-point, away from Γ, VASP relaxed 16 defect structures with PBEsol, and then, with r²SCAN+rVV10, the best at each charge that the defect held. A relaxation stops, often at its first step in the second functional, once it is predicted to gain under 4 meV more in the first or 8 meV in the second, and that gain is counted. One that runs out of steps may have up to 50 meV left. The size correction (after Kumagai and Oba) uses a static permittivity of 5.0 to 18.0 by axis. Of two sites it is on the one that is lowest at a charge of 0, by 0.01 eV in PBEsol. Its other charges were started only there, and on another site its levels may differ.", "An electron that might trap itself beside it wasn't sought. Only the nearest neighbours are listed, so longer bonds may be left out.", "The remaining notes are on the crystal's structure and ground state.", "The gap in r²SCAN+rVV10 is typically 20 to 30% too narrow, by our tests."], "caution": "Some of these results are doubtful; see the notes after them.", "structure": {"cell": {"a": 5.946, "b": 10.297, "c": 6.758, "beta": 106.93}, "sites": [["Zn", "4g", 0, 0.1674, 0], ["P", "4i", 0.4434, 0, 0.8303], ["S", "4i", 0.2505, 0, 0.2462], ["S", "8j", 0.2474, 0.3345, 0.2474]], "relaxed_in": "r²SCAN+rVV10", "starting_structure": "a calculated one from the Materials Project"}, "values": {"stable_charges": null, "transition_levels": null, "formation_energy_with_fermi_level_at_valence_band_top_eV": null, "formation_energy_with_fermi_level_in_mid_gap_eV": null}, "ground_state": {"method": "r²SCAN+rVV10", "program": "our DFT code", "energy_above_hull_meV_per_atom": 0, "magnetic_order": "none"}, "notes_on_the_results": {"notes": ["The band edges are HSE06's, by our DFT code, 3.2 eV apart. Aligned by the mean electrostatic potential, HSE06's valence-band top lies 0.43 eV below r²SCAN+rVV10's, and its conduction-band bottom 0.21 eV above r²SCAN+rVV10's, whose gap is 2.54 eV with the supercell's settings. Unless it is said below, a deep level stays put while those edges move, so its depth changes by that edge's shift.", "The defect's levels aren't settled, since at a charge of +2 the whole cell rearranged. Started from the same rearrangement, the perfect supercell gains nothing that matters in PBEsol, so the rearrangement is the defect's own, and reaches too far for this cell.", "The study goes on without counting those runs of the defect, so none of the numbers below is settled. That leaves no calculated state at a charge of +2, though one there may be stable. It may lie far lower, so any formation energy below may be far too high, and any charge beyond those that were calculated is a guess. As the Fermi level rises through the gap, the defect's charge goes from 0 to −2. (0/−2) lies 2.68 eV above the valence-band top and 0.49 eV below the conduction-band bottom. It takes more than one electron at once (negative U), and there the charge −1 lies 0.16 eV higher.", "At a charge of 0, it has 1 P at 1.55 Å, where S had 1 P at 2.03 Å, and lies 0.5 Å off the site. At a charge of −2, it has 1 P at 1.62 Å, where S had 1 P at 2.03 Å, and lies 0.7 Å off the site.", "Formation energy, not settled: 0.80 eV with the Fermi level in mid-gap (0.80 eV at the valence-band top and −0.19 eV at the conduction-band bottom), under the conditions of growth that favour the defect most, with chemical potentials, counted from the elements at 0 K, of −3.12 eV for O and −0.34 eV for S, in equilibrium with solid ZnS from the Materials Project, solid PS (structure by analogy) and solid ZnP₂O₆ from the Materials Project. Where the energy is below zero, the defect would form until it had moved the Fermi level.", "At a charge of −2 the defect can capture a hole from the valence-band top, which frees 2.53 eV. Its luminescence isn't settled, since its levels aren't, so these numbers are only for information. The atoms then move, by 7.4 amu^½ Å in mass-weighted distance, and give 0.96 eV to phonons, so the emission peaks at 1.57 eV. Of that relaxation, 0.17 eV is the correction for the cell's size, mostly for the ions' polarisation beyond it. The motion and its forces are only those within the cell. By the forces that set off that motion, the phonons' mean energy is 34 meV, and so the Huang–Rhys factor is 28. That makes the band 0.42 eV wide at half its height in the cold, and 0.56 eV at 300 K. The two states' parabolas cross 0.64 eV up, which is the classical barrier to capture without light. Any error in HSE06's gap passes into these energies. This capture is at the level (−1/−2), 2.53 eV above the valence-band top and 0.65 eV below the conduction-band bottom. That isn't among the levels above, since the state at a charge of −1 misses being stable by 0.16 eV where it comes nearest. In that state, with one unpaired electron and 81% of the atoms' spin on one P and three S, it has 1 P at 1.53 Å, where S had 1 P at 2.03 Å, and lies 0.4 Å off the site.", "At a charge of +2 at least one starting structure didn't settle, or rearranged the whole cell, and is left out.", "These further numbers aren't settled. A state at a charge of +2 isn't counted, since the whole cell rearranged. If it is counted, then by r²SCAN+rVV10's own states, at +2, 0, −1 and −2, the uncounted state at a charge of +2 misses being stable by 0.34 eV."], "on_the_method": {"known_error": "This sort of defect wasn't checked systematically, but donors' levels deeper than 0.1 eV were 0.4 eV from measured ones on average, and anion vacancies' 0.6 eV; formation energies were 0.5 eV off for Schottky and Frenkel pairs, nearly all in halides, and a like calculation of neutral oxygen vacancies was 0.8 eV off."}}, "run_times": {"this_property": ["Our DFT code, r²SCAN single point, 2 runs (10 atoms): 4 s (48 k-points) and 12 s (192 k-points) on 4 vCPUs.", "Our DFT code, r²SCAN single point with band energies, 3 runs (10 atoms, 48 k-points): from 10 s (bands at 54 k-points) to 14 s (bands at 119 k-points) on 4 vCPUs, summing to 37 s.", "Our DFT code, HSE06 single point with band energies (10 atoms, 48 k-points, bands at 6 k-points): 75 s on 16 vCPUs (AMD EPYC).", "Our DFT code, r²SCAN single point with band energies (10 atoms, 100 k-points, bands at 4 k-points): 10 s on 4 vCPUs (AMD EPYC).", "Our DFT code, r²SCAN DFPT Γ-point phonons, permittivity and Born charges with their ground state (10 atoms, 84 k-points, further k-points of its own for the field's response): 5 s on one H100 GPU.", "pydefect, finite-size charge corrections, 22 runs: 3 to 9 s each on 4 vCPUs (AMD EPYC), summing to 95 s.", "Its runs, timed or not, include those on the perfect crystal, and any on an element, but not those behind its hull of competing phases."]}}